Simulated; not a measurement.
{"step": "MoO2Cl2* → MoO2Cl* + Cl*", "face": "Mo(111)", "about": "Part of a network of reactions for the thermal atomic layer deposition of Mo on itself. The slab was cut from the crystal at rev-vdW-DF2's lattice (a = 3.149 Å), and is 9.7 Å thick, with its lowest 50% of atoms held. In rev-vdW-DF2 its surface energy is 8% above that of the lowest face that was tried, (110). In rev-vdW-DF2's tests of this slab with Cl, CO and an adatom, a finer k-mesh than the energies' moved an energy of adsorption by up to 0.03 eV (1.5%), a wider cell (where the site was the same) by 0.010 eV (0.6%), and more held layers by 0.06 eV (3.7%), where the percentages are of those energies' mean size.", "method": "Plane-wave PAW DFT in our DFT code. rev-vdW-DF2 made the structures and vibrations, from starts that learned potentials proposed, and r²SCAN+rVV10, optB88-vdW and RPBE are single points on those structures. optB88-vdW is close kin to rev-vdW-DF2, so their agreement shows little, and RPBE has no dispersion, so it binds large fragments too weakly. A star marks what is adsorbed. Each fragment is alone in its cell on a clean face, where a film that grows is crowded and rough. Energies are electronic, with no zero-point energy unless they say so. The slab is Mo84, with its lowest 42 atoms held, in a cell of 1.20 nm² by 25 Å, with a dipole correction. Its k-mesh is 2×2 shifted for structures and 3×3 shifted for energies, which are extrapolated from a Gaussian smearing of 0.2 eV. Each energy had a search for lower electronic states. rev-vdW-DF2's also tested for a magnet, and the other methods have spin only where it found one. Wavenumbers are with the slab held still, so by the reduced mass the stretch of a bond to one of its atoms is too low, by up to about half where that atom is much the lighter. Reactants and products are each at their lowest found, and apart, from runs that aren't among those timed here. For a metal complex that any cycle doses, a whole silane, H2, O2, O3 and N2O, that is only among the forms in which it lands from the gas. Free molecules and solids were relaxed in rev-vdW-DF2 too, in cells and meshes of their own, and each method has one cutoff for them and the slab. Atoms count as bonded within 1.22 times the sum of their covalent radii plus 0.1 Å, and hollows of different stacking aren't told apart.", "search": "The learned potential PET-MAD began 18 scans and 40 guesses with the bonds half made, and refined the lowest, which it also tried at 24 other places. Another learned potential climbed from 32 copies of the lowest tops. DFT tried 4 of the lowest paths, and a lower one may exist. Moves between sites and conformers are taken to be faster than the step. One calculator jumped between all these structures, which is the likely cause of any warning on its trajectory's energy.", "known_errors": ["Against 15 barriers of small molecules on Ru, Rh, Ir and NiAl, derived from measurements (three are those of functionals that match molecular beams, one of them RPBE), the mean absolute error was 0.41 eV (46% of the mean size) in rev-vdW-DF2, 0.50 (55%) in r²SCAN+rVV10, 0.35 (39%) in optB88-vdW and 0.16 (18%) in RPBE. On average rev-vdW-DF2 put the 7 from the gas 0.56 eV (77%) too low, the 5 splittings on the surface 0.29 eV (31%) too low and the 3 recombinations 0.28 eV (22%) too high. In rev-vdW-DF2, 29 differences between them of over 0.2 eV (0.87 on average) were 58% off, and 86% had the right sign. So rev-vdW-DF2 missed our pass mark (0.2 eV and 25%, with differences under 50% off and 85% right in sign). RPBE met it. Trends between faces are barely tested. No measured case had a halogen, a precursor or a large ligand, or was on Mo or a silicide.", "In all 26 whole reactions that were checked against tabulated enthalpies (of metal halides, carbonyls and RuO₄), all four methods put the way from the gaseous precursor to the film too far uphill, by a mean 1.6 to 1.9 eV a molecule (47% to 57% of the mean size). Their spread doesn't show this error, and how it's shared among the steps is unknown.", "A random 162 steps were searched again on PET-MAD alone, about three times as hard and from another seed. In rev-vdW-DF2 its top was over 0.1 eV lower (about 14% of a typical barrier) in 24, and that much higher in 11. Only 10 of the lower ones were converged saddles that lead to the products, and those were at most 0.5 eV lower.", "As a test of the program alone, VASP made r²SCAN+rVV10 single points on the same structures for 1099 steps of smaller fragments without spin. Its barriers differed from our DFT code's by a mean 0.004 eV (0.6% of their mean size), and by at most 0.03."], "outcome": "The top is a saddle that was converged on DFT's forces, with a negative curvature along its mode. DFT relaxations from its two sides gave the structures before and after it. Those could stop at 0.05 eV/Å, so either may be a shelf and no true minimum.", "top_above_the_reactants_eV": {"rev-vdW-DF2": 0.1, "r²SCAN+rVV10": 0.13, "optB88-vdW": 0.08, "RPBE": -0.01, "range": "0.14 eV, of values near zero (0.05 eV without RPBE)"}, "top_above_the_free_molecule_eV": {"rev-vdW-DF2": -6.07, "r²SCAN+rVV10": -6.7, "optB88-vdW": -5.97, "RPBE": -4.27, "range": "2.43 eV, 42% of their mean size (0.73 eV without RPBE)", "signs": "agree"}, "reaction_energy_eV": {"rev-vdW-DF2": -0.64, "r²SCAN+rVV10": -0.72, "optB88-vdW": -0.68, "RPBE": -0.75, "range": "0.11 eV, 16% of their mean size (0.08 eV without RPBE)", "signs": "agree"}, "rates": {"about": "By transition-state theory, at kT/h over the highest in free energy of the top and the two sides, with no tunnelling, diffusion or count of equivalent paths. Where two fragments meet, a constant is per site, and is to be multiplied by both coverages. The adsorbate's atoms vibrate harmonically on a rigid slab, with imaginary modes and those under 50 cm⁻¹ raised to that, which understates the entropy of what is loosely bound.", "°C": [200, 300, 400], "forward": {"rev-vdW-DF2_zero_point_change_to_the_top_eV": -0.02, "rev-vdW-DF2_prefactor_over_the_top_at_300_°C_per_s": "7.8e+12", "log10_rate_constant_per_s": {"rev-vdW-DF2": [12.0, 12.2, 12.3], "r²SCAN+rVV10": [11.7, 11.9, 12.1], "optB88-vdW": [12.2, 12.3, 12.4], "RPBE": [13.0, 13.1, 13.1], "range": [1.3, 1.2, 1.0], "range_without_RPBE": [0.5, 0.4, 0.3]}}, "backward": {"rev-vdW-DF2_zero_point_change_to_the_top_eV": -0.01, "rev-vdW-DF2_prefactor_over_the_top_at_300_°C_per_s": "2.4e+12", "log10_rate_constant_per_s": {"rev-vdW-DF2": [4.6, 6.0, 6.9], "r²SCAN+rVV10": [3.4, 5.0, 6.1], "optB88-vdW": [4.3, 5.8, 6.8], "RPBE": [4.5, 5.9, 7.0], "range": [1.2, 1.0, 0.9], "range_without_RPBE": [1.2, 1.0, 0.8]}}, "from_the_gas": {"about": "Of an ideal gas that is trapped at every collision, and then either leaves or takes this step, on 15 sites a nm².", "collisions_per_site_and_s_at_10_Pa": [5700.0, 5200.0, 4800.0], "log10_chance_per_collision": {"rev-vdW-DF2": [0.0, 0.0, 0.0], "r²SCAN+rVV10": [0.0, 0.0, 0.0], "optB88-vdW": [0.0, 0.0, 0.0], "RPBE": [0.0, 0.0, 0.0], "range": [0.0, 0.0, 0.0], "range_without_RPBE": [0.0, 0.0, 0.0]}}}, "in_rev-vdW-DF2": {"apart": {"MoO2Cl2*": "Mo to 7 Mo; Cl to 2 Mo (×2); O to 2 Mo; O to 1 Mo", "MoO2Cl*": "Mo to 7 Mo; Cl to 1 Mo; O to 2 Mo (×2)", "Cl*": "Cl to 3 Mo"}, "along_the_path": {"before": {"eV_against_the_top_on_the_structures_mesh": -0.03, "parting_Mo1–Cl2_Å": 2.59, "bonded": "Mo to 7 Mo; Cl to 2 Mo (×2); O to 1 Mo (×2)"}, "top": {"eV_against_the_top_on_the_structures_mesh": 0.0, "parting_Mo1–Cl2_Å": 2.88, "bonded": "Mo to 7 Mo; Cl to 2 Mo (×2); O to 1 Mo (×2)"}, "after": {"eV_against_the_top_on_the_structures_mesh": -0.11, "parting_Mo1–Cl2_Å": 3.51, "bonded": "Mo to 7 Mo; Cl to 3 Mo; Cl to 2 Mo; O to 1 Mo (×2)"}}, "at_the_top": {"bonds_to_the_slab_Å": {"Mo1–Mo(s)": [2.69, 2.83, 2.84, 2.85, 3.17, 3.19, 3.27], "Cl2–Mo(s)": [2.53, 2.58], "Cl3–Mo(s)": [2.52, 2.58], "O4–Mo(s)": [1.89], "O5–Mo(s)": [1.92]}, "own_bonds_Å": {"Mo1–Cl2": 2.88, "Mo1–Cl3": 2.57, "Mo1–O4": 1.94, "Mo1–O5": 1.91}, "bader_charge_e": -1.99, "bader_charges_e": {"Mo1": 1.15, "Cl2": -0.6, "Cl3": -0.59, "O4": -0.97, "O5": -0.98}, "work_function_eV": {"clean": 4.27, "with_it": 4.7}, "d_band_centre_of_the_bonded_atoms_when_clean_eV": -0.17, "largest_move_of_a_slab_atom_Å": 0.17, "wavenumbers_cm-1": "76i 97 101 125 132 143 172 213 224 232 247 440 443 597 604", "structure_Å": "Mo1 0.00 0.00 1.20; Cl2 -2.54 1.26 1.72; Cl3 0.95 2.31 1.80; O4 1.76 -0.52 1.85; O5 -1.06 -1.45 1.86; Mo(s) 0.01 -0.05 -1.48; Mo(s) 1.72 1.93 -0.63; Mo(s) -2.55 0.44 -0.67; Mo(s) 0.85 -2.49 -0.72; Mo(s) -0.91 2.44 0.11; Mo(s) 2.57 -0.60 0.15; Mo(s) -1.66 -2.05 0.14"}}, "doubts": ["Some of these results are doubtful; see the notes after them."], "notes_on_the_results": {"doubts": ["On PET-MAD the molecule broke as it landed in 100 of 112 tries, so it probably also has a faster way to split than this one."]}, "run_times": ["a search for a fragment's poses with the learned potential PET-MAD (89 atoms): 990 s on 16 vCPUs (AMD EPYC).", "a search for a step's saddles with the learned potential PET-MAD (89 atoms): 793 s on 16 vCPUs (Intel Xeon).", "rev-vdW-DF2 search for a saddle and its ends in our DFT code, with the learned potential PET-MAD choosing the steps, 2 runs (89 atoms): 883 to 3,112 s each on 16 vCPUs (Intel Xeon).", "rev-vdW-DF2 relaxation of a slab in our DFT code (84 atoms): 71 s on 16 vCPUs (Intel Xeon).", "rev-vdW-DF2 single point on a slab in our DFT code, with a search for lower electronic states, 3 runs (84 to 89 atoms): 55 to 929 s each on 16 vCPUs (AMD EPYC, Intel Xeon).", "r²SCAN+rVV10 single point on a slab in our DFT code, with a search for lower electronic states, 2 runs (84 to 89 atoms): 183 to 263 s each on 16 vCPUs (AMD EPYC).", "optB88-vdW single point on a slab in our DFT code, with a search for lower electronic states, 2 runs (84 to 89 atoms): 81 to 150 s each on 16 vCPUs (Intel Xeon).", "RPBE single point on a slab in our DFT code, with a search for lower electronic states, 2 runs (84 to 89 atoms): 58 to 168 s each on 16 vCPUs (AMD EPYC, Intel Xeon).", "searches for saddles and their ends with a learned potential, and not DFT (89 atoms): 26 s on one shared H100.", "rev-vdW-DF2 force constants of an adsorbate by finite differences in our DFT code (89 atoms): 1,237 s on 16 vCPUs (Intel Xeon)."]}